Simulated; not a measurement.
{"formula": "YbMgNiH4", "space_group": "P2_13", "property": "infrared spectrum", "method": {"name": "r²SCAN, from the harmonic vibrations at Γ and the Born charges", "program": "dft", "known_error": "In our tests of r²SCAN on 200 measured infrared and Raman lines of 41 crystals, half of the frequencies were within 1.6% and nine in ten within 7%, soft ones worst, but no intensity was compared with a measurement."}, "notes": ["By symmetry, the optical modes are 7A + 7E, seen in Raman spectra alone; and 20T, seen in both Raman and infrared spectra.", "Only a few kinds of bond are examined in naming a mode's motion, so it may also stretch others.", "The lines are at their harmonic, transverse frequencies. Stability away from Γ wasn't calculated. Intensities are areas, averaged over directions and for a mole of the formula as it's written. A relative one has the largest as 100, and is null where symmetry forbids the line. Only the main shares of the kinetic energy are given.", "The values leave out spin–orbit coupling.", "The remaining notes are on the crystal's structure and ground state.", "r²SCAN binds trivalent Yb too weakly, by about 0.6 eV for each Yb atom beyond its usual error, and divalent YbCl₂ by 0.4, in our tests against measurement.", "r²SCAN puts ytterbium's filled 4f states too high, so the real gap may be much wider than r²SCAN's.", "With spin–orbit coupling a gap in r²SCAN is usually too narrow, so it needn't be nearer the real one than the gap without."], "values": {"infrared_active_lines": 20, "strongest_line_cm-1": 1495, "its_intensity_km_per_mol": 1384, "total_intensity_km_per_mol": 4962, "highest_polar_longitudinal_frequency_cm-1": 1587, "lines": [{"frequency_cm-1": 26, "symmetry": "A", "relative_intensity": null, "raman_active": true, "kinetic_energy": "Yb 99%"}, {"frequency_cm-1": 31, "symmetry": "T", "relative_intensity": 7, "raman_active": true, "kinetic_energy": "Yb 83%"}, {"frequency_cm-1": 83, "symmetry": "E", "relative_intensity": null, "raman_active": true, "kinetic_energy": "Yb 99%"}, {"frequency_cm-1": 85, "symmetry": "T", "relative_intensity": 0, "raman_active": true, "kinetic_energy": "Yb 94%"}, {"frequency_cm-1": 118, "symmetry": "T", "relative_intensity": 15, "raman_active": true, "kinetic_energy": "Yb 46%, Ni 43%"}, {"frequency_cm-1": 126, "symmetry": "A", "relative_intensity": null, "raman_active": true, "kinetic_energy": "Ni 85%", "motion": "shifts NiH₄ groups"}, {"frequency_cm-1": 144, "symmetry": "E", "relative_intensity": null, "raman_active": true, "kinetic_energy": "Ni 80%, Mg 18%", "motion": "shifts NiH₄ groups"}, {"frequency_cm-1": 149, "symmetry": "T", "relative_intensity": 0, "raman_active": true, "kinetic_energy": "Ni 81%", "motion": "shifts NiH₄ groups"}, {"frequency_cm-1": 180, "symmetry": "A", "relative_intensity": null, "raman_active": true, "kinetic_energy": "Mg 87%"}, {"frequency_cm-1": 199, "symmetry": "T", "relative_intensity": 1, "raman_active": true, "kinetic_energy": "Ni 87%", "motion": "shifts NiH₄ groups"}, {"frequency_cm-1": 220, "symmetry": "T", "relative_intensity": 8, "raman_active": true, "kinetic_energy": "Mg 80%, Ni 16%"}, {"frequency_cm-1": 294, "symmetry": "T", "relative_intensity": 27, "raman_active": true, "kinetic_energy": "Mg 78%, Ni 20%"}, {"frequency_cm-1": 303, "symmetry": "E", "relative_intensity": null, "raman_active": true, "kinetic_energy": "Mg 80%, Ni 18%"}, {"frequency_cm-1": 317, "symmetry": "T", "relative_intensity": 5, "raman_active": true, "kinetic_energy": "Mg 92%"}, {"frequency_cm-1": 546, "symmetry": "T", "relative_intensity": 1, "raman_active": true, "kinetic_energy": "H 99%", "motion": "turns NiH₄ groups"}, {"frequency_cm-1": 556, "symmetry": "T", "relative_intensity": 1, "raman_active": true, "kinetic_energy": "H 99%", "motion": "turns NiH₄ groups"}, {"frequency_cm-1": 571, "symmetry": "E", "relative_intensity": null, "raman_active": true, "kinetic_energy": "H 99%", "motion": "turns NiH₄ groups"}, {"frequency_cm-1": 587, "symmetry": "T", "relative_intensity": 33, "raman_active": true, "kinetic_energy": "H 98%", "motion": "bends NiH₄ groups"}, {"frequency_cm-1": 608, "symmetry": "A", "relative_intensity": null, "raman_active": true, "kinetic_energy": "H 99%", "motion": "bends NiH₄ groups"}, {"frequency_cm-1": 769, "symmetry": "T", "relative_intensity": 52, "raman_active": true, "kinetic_energy": "H 99%", "motion": "bends NiH₄ groups"}, {"frequency_cm-1": 778, "symmetry": "E", "relative_intensity": null, "raman_active": true, "kinetic_energy": "H 100%", "motion": "bends NiH₄ groups"}, {"frequency_cm-1": 784, "symmetry": "T", "relative_intensity": 10, "raman_active": true, "kinetic_energy": "H 100%", "motion": "bends NiH₄ groups"}, {"frequency_cm-1": 819, "symmetry": "T", "relative_intensity": 0, "raman_active": true, "kinetic_energy": "H 99%", "motion": "turns NiH₄ groups"}, {"frequency_cm-1": 871, "symmetry": "T", "relative_intensity": 2, "raman_active": true, "kinetic_energy": "H 99%", "motion": "bends NiH₄ groups"}, {"frequency_cm-1": 875, "symmetry": "A", "relative_intensity": null, "raman_active": true, "kinetic_energy": "H 98%", "motion": "turns NiH₄ groups"}, {"frequency_cm-1": 884, "symmetry": "T", "relative_intensity": 55, "raman_active": true, "kinetic_energy": "H 98%", "motion": "bends NiH₄ groups"}, {"frequency_cm-1": 887, "symmetry": "E", "relative_intensity": null, "raman_active": true, "kinetic_energy": "H 99%", "motion": "bends NiH₄ groups"}, {"frequency_cm-1": 1495, "symmetry": "T", "relative_intensity": 100, "raman_active": true, "kinetic_energy": "H 99%", "motion": "stretches Ni–H antisymmetrically"}, {"frequency_cm-1": 1508, "symmetry": "A", "relative_intensity": null, "raman_active": true, "kinetic_energy": "H 99%", "motion": "stretches Ni–H antisymmetrically"}, {"frequency_cm-1": 1519, "symmetry": "E", "relative_intensity": null, "raman_active": true, "kinetic_energy": "H 99%", "motion": "stretches Ni–H antisymmetrically"}, {"frequency_cm-1": 1527, "symmetry": "T", "relative_intensity": 26, "raman_active": true, "kinetic_energy": "H 99%", "motion": "stretches Ni–H antisymmetrically"}, {"frequency_cm-1": 1553, "symmetry": "T", "relative_intensity": 13, "raman_active": true, "kinetic_energy": "H 99%", "motion": "stretches Ni–H"}, {"frequency_cm-1": 1587, "symmetry": "T", "relative_intensity": 0, "raman_active": true, "kinetic_energy": "H 99%", "motion": "stretches Ni–H"}, {"frequency_cm-1": 1611, "symmetry": "A", "relative_intensity": null, "raman_active": true, "kinetic_energy": "H 100%", "motion": "stretches Ni–H symmetrically"}]}, "structure": {"cell": {"a": 6.608}, "sites": [["Yb", "4a", 0.3501, 0.3501, 0.3501], ["Mg", "4a", 0.6585, 0.6585, 0.6585], ["Ni", "4a", 0.0444, 0.0444, 0.0444], ["H", "4a", 0.9069, 0.9069, 0.9069], ["H", "12b", 0.0604, 0.5584, 0.2408]], "relaxed_in": "r²SCAN", "starting_structure": "a calculated one from the Materials Project"}, "ground_state": {"method": "r²SCAN", "program": "dft", "energy_above_hull_meV_per_atom": 24, "magnetic_order": "none"}, "notes_on_the_results": {"notes": ["The Born charges, as means over directions and each element's atoms, are 2.24 for Yb, 1.93 for Mg, −1.89 for Ni and −0.57 for H. A line's dipole needn't follow from the mean Born charges, since their principal values run from −0.89 to −0.33 for H. A flat surface's strongest phonon polariton, at which the permittivity is −1, lies at 1503 cm⁻¹."]}, "run_times": {"this_property": ["r²SCAN DFPT Γ-point phonons, permittivity and Born charges with their ground state (28 atoms, 128 k-points, 360-point k-mesh for the field's response in a reduced basis): 62 min on 16 vCPUs (Intel Xeon)."]}}